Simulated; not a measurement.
{"formula": "ThNAt", "space_group": "P4/nmm", "property": "relaxed structure and formation energy", "method": {"name": "r²SCAN+rVV10", "program": "our DFT code", "known_error": "On layered crystals in our tests, it missed measured formation enthalpies by 0.08 eV per atom and volumes by 1.9% on average."}, "notes": ["A learned potential took the relaxation's first steps, and DFT finished it. No distortion of lower symmetry was looked for, except any that an order of spins or orbitals brings, so the crystal may be unstable against one.", "The values with spin–orbit coupling rest on a further run, with no atom moved. All the others leave it out. In our tests on ThN and ThTe, the coupling raised the formation energy by 0.01 eV per atom in our DFT code, but by 0.06 and 0.03 in VASP.", "The hull is built from a list of measured and predicted phases of these elements, in the same method. Most of those were relaxed by a learned potential and then loosely by DFT, which in a few left the potential's cell as it was.", "Our list of phases has no other structure of this formula, so none was compared.", "Nearly all the compounds of At from which the hull is built are copies of like elements' compounds, so a missing competing phase is likelier than usual.", "Spin–orbit coupling, left out unless a result names it, is strong in At. In our r²SCAN tests it raised four astatides' formation energies by 0.2 eV per At atom, lowered KAtF₄'s by as much, and narrowed the astatides' gaps by up to 0.9 eV.", "The gap in r²SCAN+rVV10 is typically 20 to 30% too narrow, by our tests.", "With spin–orbit coupling a gap in r²SCAN+rVV10 is usually too narrow, so it needn't be nearer the real one than the gap without."], "structure": {"origin_choice": 2, "cell": {"a": 4.134, "c": 9.618}, "sites": [["Th", "2c", 0.25, 0.25, 0.1169], ["N", "2a", 0.75, 0.25, 0], ["At", "2c", 0.25, 0.25, 0.6655]], "relaxed_in": "r²SCAN+rVV10", "before_relaxation": {"source": "a guess, made by putting other elements into another crystal's structure, with its cell estimated from like compounds, by learned potentials and a fit to DFT's volumes", "space_group": "P4/nmm", "origin_choice": 2, "cell": {"a": 4.163, "c": 9.758}, "sites": [["Th", "2c", 0.25, 0.25, 0.1154], ["N", "2a", 0.75, 0.25, 0], ["At", "2c", 0.25, 0.25, 0.665]]}}, "values": {"formation_energy_eV_per_atom": -1.935, "energy_above_hull_meV_per_atom": 0, "band_gap_eV": 2.9, "gap_is_direct": true, "least_direct_gap_eV": 2.9, "density_g_per_cm3": 9.21, "volume_Å3_per_atom": 27.4, "magnetic_order": "none", "formation_energy_with_spin_orbit_eV_per_atom": -1.867, "band_gap_with_spin_orbit_eV": 2.19, "least_direct_gap_with_spin_orbit_eV": 2.19, "dimensions_of_bonding": 2, "is_polar": false, "nearest_neighbours_Å": {"Th–N": 2.35, "Th–At": 3.6}, "neighbours": {"Th": "4 N at 2.35 Å and 4 At at 3.60 Å [ThN₄At₄ square antiprism; 1 more At at 4.34 Å]", "N": "4 Th at 2.35 Å", "At": "4 Th at 3.60 Å"}, "shortest_distances_of_other_pairs_Å": {"Th–Th": 3.69}, "lowest_mixture_of_other_formulas": [{"formula": "Th3N4", "space_group": "R-3m", "share_of_atoms": 0.583, "formation_energy_eV_per_atom": -1.898, "structure_is_from": "the Materials Project"}, {"formula": "ThAt4", "space_group": "P2_1/c", "share_of_atoms": 0.417, "formation_energy_eV_per_atom": -1.104, "structure_is_by_analogy": true}], "energy_above_that_mixture_meV_per_atom": -368}, "notes_on_the_results": {"notes": ["Through its 4 N, Th shares edges with 4 Th, and corners with 4 Th (Th–N–Th 123°). That count leaves out At.", "The strongest bonds, judged by their lengths, form layers, and the shortest contact between those is At–At at 4.32 Å.", "The formation energy is relative to fcc Th, N₂ molecules and solid At₂ (a calculated form, as the solid has never been made).", "The relaxed crystal is itself among the listed phases, one built by analogy with a form of ThNI.", "Astatine and thorium have no stable isotopes, so this crystal is radioactive.", "No moments survive from a start with parallel spins.", "The band gap is direct, at Γ."]}, "run_times": {"relaxation_and_ground_state": ["The learned potential PET-MAD, first guess at the structure, which DFT may not use (6 atoms): 9 s on 4 vCPUs (AMD EPYC).", "Our DFT code, r²SCAN+rVV10 single point, 2 runs (6 atoms): 7 s (32 k-points) and 28 s (64 k-points, spin-polarised) on 4 vCPUs (Intel Xeon).", "Our DFT code, r²SCAN+rVV10 relaxation, 2 runs (6 atoms): 51 s (256 k-points, 3 steps) and 2.3 min (64 k-points, 20 steps) on 4 vCPUs (Intel Xeon).", "Our DFT code, r²SCAN+rVV10 single point with band energies, 2 runs (6 atoms, 64 k-points): 10 s (bands at 3 k-points) and 18 s (bands at 58 k-points) on 4 vCPUs (Intel Xeon).", "Our DFT code, r²SCAN+rVV10+SOC single point with band energies (6 atoms, 32 k-points, bands at 10 k-points): 58 s on 4 vCPUs (Intel Xeon).", "Our DFT code, r²SCAN+rVV10+SOC single point with band energies (6 atoms, 32 k-points, with a search for the band edges over many further k-points): 76 s on 16 vCPUs (Intel Xeon).", "Together these used 41 vCPU-minutes."]}}